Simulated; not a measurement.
{"formula": "BaCeO3", "space_group": "Pnma", "property": "electronic permittivity and Born charges", "method": {"name": "HSE06 perturbation theory, with the ions held, on the structure from r²SCAN", "program": "dft", "known_error": "In our tests of HSE06 on 19 crystals without moments, the electronic permittivity was typically 2% from the measured one, and at worst 35% too low."}, "notes": ["The indices and the reflectance, at normal incidence, hold well below the gap and above the vibrations, and the polarisability is by Clausius and Mossotti's relation. A single permittivity is a mean over directions, and the single index and the reflectance follow from the mean electronic permittivity. The principal indices are listed lowest first, and the birefringence is their spread.", "Tensors have x along a and y in the plane of a and b, and a Born tensor is that of the atom at its site's listed position, with a row for each direction of the field. An element's sites are numbered in the structure's order.", "The structure's stability wasn't tested in HSE06.", "The remaining notes are on the crystal's structure and ground state.", "The gap in r²SCAN is typically 20 to 30% too narrow, by our tests."], "values": {"electronic_permittivity": 4.42, "refractive_index": 2.1, "principal_refractive_indices": [2.096, 2.098, 2.115], "birefringence": 0.019, "reflectance_below_the_gap": 0.126, "electronic_polarisability_Å3_per_formula_unit": 10.9, "electronic_permittivity_tensor": [[4.4, 0, 0], [0, 4.39, 0], [0, 0, 4.47]], "born_charges_e": [{"site": "Ba", "mean": 2.65, "tensor": [[2.61, 0, 0.15], [0, 2.56, 0], [0.14, 0, 2.78]]}, {"site": "Ce", "mean": 5.73, "tensor": [[5.67, -0.1, -0.14], [-0.15, 5.75, -0.27], [0.2, 0.48, 5.79]]}, {"site": "O1", "mean": -2.8, "tensor": [[-1.66, 0, -0.07], [0, -4.74, 0], [-0.04, 0, -1.99]]}, {"site": "O2", "mean": -2.79, "tensor": [[-3.31, 0.08, 1.5], [0.08, -1.78, 0.03], [1.48, 0.02, -3.29]]}]}, "structure": {"cell": {"a": 6.238, "b": 8.799, "c": 6.249}, "sites": [["Ba", "4c", 0.0228, 0.25, 0.4927], ["Ce", "4a", 0, 0, 0], ["O", "4c", 0.4827, 0.25, 0.5789], ["O", "8d", 0.2215, 0.5427, 0.7224]], "relaxed_in": "r²SCAN", "starting_structure": "a measured one from the Crystallography Open Database"}, "ground_state": {"method": "r²SCAN", "program": "dft", "energy_above_hull_meV_per_atom": 0, "magnetic_order": "none"}, "run_times": {"this_property": ["HSE06 single point (20 atoms, 18 k-points): 84 s on 16 vCPUs (Intel Xeon).", "HSE06 DFPT permittivity and Born charges with their ground state (20 atoms, 18 k-points): 4.4 min on 32 vCPUs (Intel Xeon).", "Together these used 2.7 vCPU-hours."]}}